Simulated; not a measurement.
{"formula": "Zr4Os2N", "space_group": "Fd-3m", "property": "relaxed structure and formation energy", "method": {"name": "r²SCAN", "program": "dft", "known_error": "On alloys and other crystals with few anions or none in our tests, it missed measured formation enthalpies by 0.05 eV per atom and volumes by 1.5% on average. Its competing phases and elements may have used any of our builds. Put on one zero, their energies agreed within 0.13 meV per atom in nine of ten, but about one magnetic run in fifty ended in another state."}, "notes": ["A learned potential took the relaxation's first steps, and DFT finished it. No distortion of lower symmetry was looked for, except any that an order of spins or orbitals brings, so the crystal may be unstable against one.", "The values with spin–orbit coupling rest on a further run, with no atom moved. All the others leave it out.", "The hull is built from a list of measured and predicted phases of these elements, in the same method. Most of those were relaxed by a learned potential and then loosely by DFT, which in a few left the potential's cell as it was.", "In our tests the cohesive energies of 22 transition metals missed by 0.4 eV per atom on average, and a compound carries its elements' errors in proportion.", "The states at the Fermi level are averaged over about 0.1 eV.", "A label such as Zr1 counts that element's sites, in the structure's order.", "The formation energy is relative to ω-Zr (lower in r²SCAN than its usual form), hcp Os and N₂ molecules.", "Our list of phases has no other structure of this formula, so none was compared."], "values": {"formation_energy_eV_per_atom": -0.916, "energy_above_hull_meV_per_atom": 32, "cohesive_energy_eV_per_atom": 7.17, "band_gap_eV": 0.0, "states_at_fermi_level_per_eV_per_atom": 0.33, "unenhanced_sommerfeld_coefficient_mJ_per_K2_per_mol_of_atoms": 0.77, "density_g_per_cm3": 10.61, "volume_Å3_per_atom": 16.98, "magnetic_order": "none", "formation_energy_with_spin_orbit_eV_per_atom": -0.915, "band_gap_with_spin_orbit_eV": 0.0, "states_at_fermi_level_with_spin_orbit_per_eV_per_atom": 0.41, "dimensions_of_bonding": 3, "is_polar": false, "nearest_neighbours_Å": {"Zr–N": 2.31, "Zr–Os": 2.7}, "neighbours": {"Zr1": "6 Os at 2.70 Å and 6 Zr at 3.21 Å [icosahedron]", "Zr2": "2 N at 2.31 Å (142° apart), 4 Os (2 at 2.88 and 2 at 3.21 Å) and 10 Zr (2 at 3.21, 4 at 3.24 and 4 at 3.30 Å)", "Os": "9 Zr (3 at 2.70, 3 at 2.88 and 3 at 3.21 Å) and 3 Os at 3.02 Å", "N": "6 Zr at 2.31 Å [NZr₆ octahedron]"}, "lowest_mixture_of_other_formulas": [{"formula": "ZrOs", "space_group": "Pm-3m", "share_of_atoms": 0.571, "formation_energy_eV_per_atom": -0.625, "structure_is_from": "the Materials Project"}, {"formula": "Zr2N", "space_group": "P4_2/mnm", "share_of_atoms": 0.429, "formation_energy_eV_per_atom": -1.38, "structure_is_from": "the Materials Project"}], "energy_above_that_mixture_meV_per_atom": 32}, "structure": {"origin_choice": 2, "cell": {"a": 12.39}, "sites": [["Zr", "16c", 0, 0, 0], ["Zr", "48f", 0.4399, 0.125, 0.125], ["Os", "32e", 0.2113, 0.2113, 0.2113], ["N", "16d", 0.5, 0.5, 0.5]], "relaxed_in": "r²SCAN", "before_relaxation": {"source": "a calculated one from the Materials Project", "space_group": "Fd-3m", "origin_choice": 2, "cell": {"a": 12.397}, "sites": [["Zr", "16c", 0, 0, 0], ["Zr", "48f", 0.4399, 0.125, 0.125], ["Os", "32e", 0.2115, 0.2115, 0.2115], ["N", "16d", 0.5, 0.5, 0.5]]}}, "notes_on_the_results": {"notes": ["The relaxed crystal is itself among the listed phases, one from the Materials Project, and the Materials Project or the COD lists a sample in its space group.", "No lower state came from starting with parallel spins."]}, "run_times": {"relaxation_and_ground_state": ["The learned potential PET-MAD, first guess at the structure, which DFT may not use (28 atoms): 14 s on 4 vCPUs (AMD EPYC).", "r²SCAN single point, 5 runs (28 atoms): from 13 s (4×4×4 k-mesh, light settings) to 53 s (4×4×4 k-mesh, spin-polarised, light settings) on 4 vCPUs (Intel Xeon), summing to 2.4 min.", "r²SCAN relaxation (28 atoms, 5×5×5 k-mesh, 4 steps): 71 s on 4 vCPUs (Intel Xeon Platinum 8259CL).", "r²SCAN single point with band energies (28 atoms, 5×5×5 k-mesh, bands at 32 k-points): 28 s on 4 vCPUs (Intel Xeon 6975P-C).", "r²SCAN single point with density of states (28 atoms, 4×4×4 k-mesh, 8×8×8 k-mesh for the density of states): 49 s on 4 vCPUs (Intel Xeon Platinum 8259CL).", "r²SCAN+SOC single point with density of states (28 atoms, 4×4×4 k-mesh, 8×8×8 k-mesh for the density of states): 2.1 min on 16 vCPUs (Intel Xeon).", "Together these used 54 vCPU-minutes."]}}